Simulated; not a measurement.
{"material": "amorphous SiO₂/largely crystalline HfO₂ with an oxide layer of Tm, at 10.9×10¹⁴ cations/cm²", "family": "thinner and thicker dipole layers between amorphous silica and largely crystalline hafnia", "design": {"dopant": "Tm", "codopant": null, "share": 50, "cations": 12}, "added_cations_1e14_per_cm2": {"Tm": 10.88}, "method": "Learned potentials made this structure. NEP89 quenched the two films, and PET-MAD relaxed them, and then, with every mass set to 25 u, melted the middle of the stack at 5000 K, held it at 3200 K for 4.5 ps, cooled it to 1400 K in 9 ps and then to 100 K, and relaxed it. r²SCAN in our DFT code at 500 eV (PAW, Γ point, dipole correction) then relaxed it for up to 12 steps, towards 0.12 eV/Å. Atoms tagged 0 stayed where the potentials put them, and those tagged 2 moved as one body. The undoped stacks' and crystalline oxides' values were calculated beforehand in our DFT code, with the same PAW files. A threshold shift is the vacuum step of a blank, which is the same stack with a layer of HfO₂, less this stack's. The learned potential is poor for open 4f shells, so it melted Lu in place of Tm, and only the DFT relaxation tells the two apart. There Tm is trivalent, with its 4f electrons held in the core, so their levels are left out of the gap. The blank's layer has as many cations as this one. What HSE06 adds to the blank is taken from a blank with eight. No cell was tested for whether bonds still join the silica to the hafnia.", "check_against_measurements": "At this dose the method failed its check. With La, Al and Y, mean shifts from the blank were 0.37 V off, where predicting no shift gives 0.29, though the three came out in the measured order. From the stack with no layer, which wasn't the check's zero, they were 0.20 V off. The measured values were interpolated or scaled from other doses, and the other elements and quantities are unchecked at this one. No measured shift was compared for Tm.", "limits": "There is no silicon channel, gate metal or fixed charge, and the layer was put at the interface by hand. The potentials have no explicit long-range electrostatics. PET-MAD's energies favour large dipoles more than r²SCAN's do, so it probably exaggerates differences between layers. The slab's free faces can set its gap. The melt's height is fixed by an assumed volume for each oxide, which the added thickness mostly repeats.", "note": "This is one small glass. Its step scatters from glass to glass by 0.6 to 1.2 V, depending on the layer, so only the mean of many is a prediction. A state's shares are as our DFT code divides it among the atoms, and another division would give other shares.", "caution": "Some of these results are doubtful; see the notes after them.", "zero_of_the_shifts": "The blank only adds HfO₂ to HfO₂, which should shift nothing, yet its vacuum step lies 0.41 ± 0.05 V from that of the stack with no layer, for an unknown cause. So the zero of these shifts is unsure by about that much, and those from the blank were mostly more negative than the measured ones. This layer's mean shift is negative from the blank and positive from the stack with no layer, so the calculation doesn't show which way it moves a threshold.", "threshold_shift_of_all_cells_V": {"mean": -0.392, "standard_error": 0.08, "cells": 128, "mean_from_the_stack_with_no_layer": 0.018}, "r2SCAN": {"vacuum_step_hafnia_less_silica_eV": -0.693, "slab_gap_eV": 4.15, "highest_filled_state_shares": {"O": 0.96, "Si": 0.0, "Hf": 0.04, "Tm": 0.0}, "lowest_empty_state_shares": {"O": 0.53, "Si": 0.01, "Hf": 0.37, "Tm": 0.08}, "threshold_shift_V": -1.331, "largest_force_left_eV_per_angstrom": 0.119, "dopants": {"Tm": {"effective_coordination_number": 5.67, "oxygen_bond_angstrom": 2.235, "share_of_its_oxygens_on_Si": 0.38, "share_of_its_oxygens_on_Hf": 0.49}}, "Si_O_Si_bridges": 43, "oxygens_on_one_Si": 10, "O_O_bonds": 0}, "structure_from_the_learned_potentials": {"cell_angstrom": [10.5, 10.5, 31.0], "elements": "O Si Si Si O O O Si O O O O O O O Si O O Si Si O O Si O O Si O O Si O Si O Si O Si O O O Si O O O O O Si Si O O O Si O O O O Si O O Si O O O O O Si O Si O Si Si Si O O O O O Hf O Hf O O Hf Hf Hf Hf Hf O O O Hf O O O O Hf O Hf O O O O O O O O O O O O O Hf O Hf Hf O Hf Hf O O O O Hf Hf O O O Hf O O Hf O Hf Hf Hf O O O Hf O O O O Hf O O O Tm O O O O O O O O O Tm O Tm Tm Tm Tm O Tm O O Tm Tm O O O Tm O Tm Tm", "tags": "111010100110101011000100100011101000011111101111011010101000010100111010111121111111212121222221221212221222122122211111211122211122221122122121111111111111111111111111111111", "positions_angstrom": [[1.607, 0.985, 15.284], [6.224, 8.288, 10.512], [4.499, 5.72, 12.985], [6.634, 8.382, 7.741], [7.287, 3.09, 14.565], [3.826, 2.789, 9.056], [6.616, 9.185, 11.815], [9.465, 2.589, 8.508], [0.504, 2.255, 8.045], [0.295, 7.602, 13.92], [1.966, 7.253, 9.97], [0.215, 10.23, 8.002], [5.602, 5.381, 11.838], [9.564, 5.928, 6.321], [5.155, 1.903, 13.806], [0.152, 10.073, 6.367], [0.057, 1.934, 12.478], [3.686, 10.102, 14.398], [8.408, 1.641, 6.072], [4.251, 2.934, 7.516], [5.741, 6.997, 7.742], [4.622, 7.782, 10.43], [5.97, 5.375, 7.663], [7.142, 5.053, 6.6], [8.017, 4.617, 11.3], [5.689, 0.572, 6.334], [8.088, 7.968, 7.197], [10.138, 7.206, 8.632], [2.393, 0.477, 13.901], [4.259, 3.086, 11.46], [6.74, 5.358, 10.631], [8.391, 1.663, 7.706], [3.244, 3.615, 10.299], [6.766, 9.087, 9.183], [2.854, 0.858, 6.379], [1.548, 0.157, 5.707], [4.211, 0.313, 5.664], [1.195, 0.877, 10.231], [0.337, 7.088, 10.093], [4.802, 6.814, 14.103], [3.53, 5.206, 9.995], [9.042, 9.369, 13.112], [1.699, 3.337, 10.729], [4.683, 4.481, 7.217], [9.827, 7.998, 12.667], [3.357, 6.719, 10.582], [3.213, 6.47, 12.217], [9.616, 2.481, 10.126], [3.076, 2.492, 6.454], [6.532, 1.642, 14.598], [9.838, 4.598, 13.347], [6.43, 4.784, 9.099], [10.416, 8.24, 11.173], [9.149, 4.119, 8.112], [7.398, 9.647, 13.192], [2.651, 0.53, 7.99], [7.088, 6.924, 10.435], [9.586, 7.378, 7.098], [9.504, 0.503, 5.673], [8.792, 3.213, 5.673], [6.974, 1.133, 5.483], [9.423, 1.367, 18.672], [6.045, 9.573, 6.828], [4.07, 2.743, 13.006], [5.433, 1.809, 7.37], [8.686, 4.574, 6.618], [6.516, 1.048, 16.092], [9.288, 5.354, 12.03], [0.513, 2.175, 10.984], [1.196, 0.878, 8.623], [8.735, 6.8, 12.578], [10.424, 8.464, 6.201], [8.436, 2.498, 21.735], [3.214, 2.144, 19.783], [1.353, 2.475, 21.768], [6.595, 3.38, 21.346], [10.135, 1.261, 23.702], [2.578, 0.289, 19.788], [4.873, 7.249, 21.928], [0.488, 3.381, 19.286], [5.205, 8.86, 18.685], [10.103, 1.887, 20.572], [1.538, 5.101, 18.653], [6.69, 7.064, 21.037], [6.635, 5.04, 25.09], [0.04, 6.359, 17.556], [4.886, 8.992, 25.455], [6.438, 9.13, 20.398], [4.886, 7.624, 23.984], [1.446, 4.127, 16.83], [3.13, 3.789, 23.504], [6.634, 6.507, 23.696], [10.138, 3.789, 23.508], [10.134, 5.038, 25.093], [3.133, 1.26, 23.699], [6.983, 0.119, 21.533], [4.882, 3.742, 25.455], [1.387, 8.988, 25.456], [4.47, 0.203, 18.46], [10.134, 6.508, 23.7], [5.029, 3.992, 20.068], [1.387, 3.741, 25.467], [1.384, 0.931, 25.517], [8.384, 0.935, 25.516], [0.776, 0.084, 20.66], [8.381, 6.186, 25.514], [6.642, 3.787, 23.507], [4.886, 0.933, 25.509], [4.853, 2.499, 21.999], [4.885, 2.374, 23.984], [6.642, 9.037, 23.501], [10.114, 8.867, 21.295], [1.384, 7.623, 23.982], [1.384, 6.185, 25.514], [8.385, 7.625, 23.982], [8.646, 7.43, 17.86], [3.895, 2.318, 16.678], [8.105, 6.422, 16.169], [9.589, 9.02, 16.837], [1.322, 7.809, 21.779], [10.135, 10.285, 25.088], [3.051, 7.198, 20.889], [4.845, 6.997, 19.513], [9.811, 8.27, 19.412], [3.136, 6.509, 23.7], [6.637, 10.288, 25.086], [10.137, 9.037, 23.5], [8.869, 0.035, 21.251], [5.48, 5.303, 18.562], [8.411, 7.791, 21.841], [1.384, 2.376, 23.991], [8.387, 2.378, 23.989], [3.134, 10.284, 25.086], [8.39, 3.743, 25.466], [9.582, 3.7, 15.963], [2.48, 5.175, 20.696], [3.134, 5.037, 25.091], [6.638, 1.259, 23.697], [7.17, 5.197, 21.168], [4.886, 6.185, 25.517], [8.388, 8.991, 25.458], [3.098, 3.415, 21.35], [3.134, 9.036, 23.499], [4.482, 8.515, 16.858], [1.737, 0.13, 18.027], [0.062, 9.768, 15.002], [7.43, 0.774, 13.494], [6.673, 3.663, 18.063], [1.464, 9.823, 13.27], [7.241, 6.535, 18.988], [5.515, 5.456, 16.494], [9.491, 1.034, 15.713], [3.497, 9.091, 20.167], [7.051, 8.849, 17.647], [4.05, 4.269, 13.704], [5.037, 2.255, 18.526], [6.467, 1.481, 20.229], [1.02, 8.464, 17.908], [9.351, 2.56, 14.059], [0.332, 2.27, 17.177], [7.513, 4.348, 16.278], [3.508, 4.898, 18.13], [3.428, 0.141, 16.482], [6.871, 8.927, 14.48], [2.736, 1.861, 13.114], [2.596, 7.919, 14.242], [3.46, 4.394, 16.044], [10.402, 5.7, 10.861], [1.76, 8.808, 15.973], [2.067, 7.064, 19.083], [0.192, 5.583, 15.456], [2.232, 5.985, 15.118], [8.213, 0.217, 17.241], [6.041, 7.534, 15.732]]}, "structure_after_r2SCAN": {"cell_angstrom": [10.5, 10.5, 31.0], "elements": "O Si Si Si O O O Si O O O O O O O Si O O Si Si O O Si O O Si O O Si O Si O Si O Si O O O Si O O O O O Si Si O O O Si O O O O Si O O Si O O O O O Si O Si O Si Si Si O O O O O Hf O Hf O O Hf Hf Hf Hf Hf O O O Hf O O O O Hf O Hf O O O O O O O O O O O O O Hf O Hf Hf O Hf Hf O O O O Hf Hf O O O Hf O O Hf O Hf Hf Hf O O O Hf O O O O Hf O O O Tm O O O O O O O O O Tm O Tm Tm Tm Tm O Tm O O Tm Tm O O O Tm O Tm Tm", "tags": "111010100110101011000100100011101000011111101111011010101000010100111010111121111111212121222221221212221222122122211111211122211122221122122121111111111111111111111111111111", "positions_angstrom": [[1.566, 1.058, 15.135], [6.214, 8.307, 10.502], [4.497, 5.773, 12.906], [6.634, 8.382, 7.741], [7.233, 3.199, 14.412], [3.826, 2.789, 9.056], [6.583, 9.234, 11.784], [9.465, 2.589, 8.508], [0.504, 2.255, 8.045], [0.27, 7.688, 13.835], [1.978, 7.328, 9.906], [0.215, 10.23, 8.002], [5.616, 5.401, 11.794], [9.564, 5.928, 6.321], [5.13, 1.928, 13.676], [0.152, 10.073, 6.367], [0.087, 1.976, 12.447], [3.646, 10.19, 14.236], [8.408, 1.641, 6.072], [4.251, 2.934, 7.516], [5.741, 6.997, 7.742], [4.62, 7.809, 10.393], [5.97, 5.375, 7.663], [7.142, 5.053, 6.6], [8.055, 4.655, 11.254], [5.689, 0.572, 6.334], [8.088, 7.968, 7.197], [10.138, 7.206, 8.632], [2.348, 0.559, 13.746], [4.251, 3.191, 11.394], [6.757, 5.38, 10.61], [8.391, 1.663, 7.706], [3.221, 3.675, 10.24], [6.766, 9.087, 9.183], [2.854, 0.858, 6.379], [1.548, 0.157, 5.707], [4.211, 0.313, 5.664], [1.213, 0.901, 10.224], [0.362, 7.138, 10.065], [4.815, 6.907, 13.973], [3.51, 5.254, 9.884], [9.018, 9.441, 13.002], [1.678, 3.391, 10.657], [4.683, 4.481, 7.217], [9.806, 8.065, 12.583], [3.355, 6.753, 10.505], [3.194, 6.462, 12.126], [9.611, 2.477, 10.117], [3.076, 2.492, 6.454], [6.502, 1.743, 14.481], [9.862, 4.661, 13.283], [6.43, 4.784, 9.099], [10.413, 8.304, 11.102], [9.149, 4.119, 8.112], [7.39, 9.741, 13.12], [2.651, 0.53, 7.99], [7.085, 6.946, 10.41], [9.586, 7.378, 7.098], [9.504, 0.503, 5.673], [8.792, 3.213, 5.673], [6.974, 1.133, 5.483], [9.413, 1.414, 18.521], [6.045, 9.573, 6.828], [4.058, 2.813, 12.923], [5.433, 1.809, 7.37], [8.686, 4.574, 6.618], [6.488, 1.197, 15.993], [9.313, 5.414, 11.974], [0.527, 2.207, 10.952], [1.196, 0.878, 8.623], [8.732, 6.854, 12.499], [10.424, 8.464, 6.201], [8.414, 2.581, 21.52], [3.161, 2.239, 19.548], [1.348, 2.508, 21.557], [6.572, 3.434, 21.128], [10.109, 1.325, 23.478], [2.539, 0.384, 19.624], [4.842, 7.328, 21.72], [0.443, 3.454, 19.109], [5.144, 8.935, 18.515], [10.073, 1.951, 20.399], [1.5, 5.168, 18.492], [6.667, 7.132, 20.848], [6.609, 5.104, 24.867], [0.012, 6.439, 17.398], [4.86, 9.056, 25.232], [6.404, 9.196, 20.195], [4.86, 7.688, 23.761], [1.41, 4.214, 16.664], [3.105, 3.854, 23.281], [6.609, 6.572, 23.472], [10.112, 3.853, 23.284], [10.108, 5.102, 24.87], [3.107, 1.324, 23.476], [6.928, 0.177, 21.338], [4.856, 3.807, 25.232], [1.362, 9.053, 25.233], [4.426, 0.279, 18.293], [10.108, 6.572, 23.477], [4.956, 4.064, 19.915], [1.361, 3.806, 25.244], [1.358, 0.995, 25.294], [8.359, 0.999, 25.292], [0.735, 0.138, 20.471], [8.355, 6.251, 25.291], [6.616, 3.851, 23.284], [4.86, 0.997, 25.286], [4.83, 2.517, 21.776], [4.86, 2.438, 23.76], [6.616, 9.101, 23.278], [10.082, 8.946, 21.103], [1.358, 7.687, 23.758], [1.358, 6.249, 25.291], [8.36, 7.69, 23.759], [8.624, 7.497, 17.692], [3.861, 2.396, 16.49], [8.085, 6.493, 16.006], [9.554, 9.099, 16.689], [1.28, 7.873, 21.574], [10.109, 10.35, 24.864], [3.01, 7.253, 20.705], [4.81, 7.074, 19.333], [9.779, 8.332, 19.237], [3.111, 6.573, 23.476], [6.611, 10.353, 24.863], [10.111, 9.102, 23.277], [8.813, 0.102, 21.091], [5.439, 5.378, 18.429], [8.386, 7.853, 21.632], [1.358, 2.44, 23.768], [8.361, 2.442, 23.765], [3.108, 10.349, 24.863], [8.364, 3.807, 25.242], [9.543, 3.763, 15.844], [2.433, 5.243, 20.531], [3.108, 5.102, 24.868], [6.613, 1.324, 23.473], [7.124, 5.254, 20.918], [4.861, 6.249, 25.294], [8.362, 9.056, 25.234], [3.09, 3.48, 21.138], [3.108, 9.101, 23.276], [4.427, 8.591, 16.685], [1.696, 0.238, 17.869], [0.03, 9.863, 14.867], [7.431, 0.873, 13.395], [6.677, 3.751, 17.984], [1.436, 9.894, 13.122], [7.212, 6.618, 18.806], [5.494, 5.514, 16.364], [9.443, 1.115, 15.602], [3.42, 9.153, 19.951], [6.998, 8.898, 17.472], [4.068, 4.327, 13.636], [5.003, 2.333, 18.332], [6.448, 1.533, 20.008], [0.99, 8.552, 17.774], [9.306, 2.621, 13.962], [0.329, 2.338, 17.035], [7.482, 4.411, 16.171], [3.476, 4.952, 17.986], [3.38, 0.205, 16.322], [6.88, 9.061, 14.435], [2.704, 1.966, 13.006], [2.594, 8.009, 14.133], [3.435, 4.483, 15.905], [10.458, 5.753, 10.844], [1.728, 8.913, 15.835], [2.047, 7.116, 18.902], [0.171, 5.65, 15.315], [2.219, 6.052, 14.937], [8.173, 0.279, 17.113], [6.047, 7.605, 15.629]]}, "notes_on_the_results": {"known_limit": "Where our DFT code holds a lanthanide's 4f shell in the core, it uses pslibrary's PAW files with an added f projector. That projector was set by agreement with VASP, so a repeat in VASP isn't wholly independent. "}, "run_times": ["melt and quench of 2 cells with the learned potential PET-MAD, 64 runs (174 atoms): 3,238 to 5,021 s each on 4 vCPUs (AMD EPYC).", "r²SCAN relaxation in our DFT code, 128 runs (174 atoms): 156 to 1,093 s each on 16 vCPUs (AMD EPYC, Intel Xeon).", "HSE06 single point in our DFT code, 4 runs (174 atoms): 609 to 1,750 s each on 16 vCPUs (AMD EPYC, Intel Xeon)."]}